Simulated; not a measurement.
{"formula": "Co3Rh5", "space_group": "Cmmm", "property": "Bader charges", "method": {"name": "r²SCAN, with Bader's analysis of the density", "program": "our DFT code", "known_error": "In our tests on over 100 crystals, our DFT code's and VASP's mean charges of an element differed by 0.01 e in the median, and by about 0.3 e at most, in perchlorates, where our DFT code's match a calculation with all the electrons."}, "notes": ["Sites are numbered by element in the order of the structure's list, and are given only where an element's atoms differ by 0.05 e or more.", "A Bader charge is not an oxidation state: in a salt it's usually smaller, and in an alloy it also counts how the atoms share the space.", "Our own script averages the atoms' charges, and gives any maximum of the density on a bond between two like atoms of a non-metal or metalloid to those atoms.", "Electrons between the atoms, as in an electride, count as an atom's unless the density has a maximum there.", "The remaining notes are on the crystal's structure and ground state.", "r²SCAN puts the magnetic metals Cr, Fe and Co too low in energy beside many of their compounds, so one that has been made can seem unstable, most of all where that element is among its competing phases.", "r²SCAN can give a metal moments that are too large, or that the real one lacks, and can choose the wrong order."], "caution": "The crystal's structure or ground state is in some doubt; see the notes after the results.", "structure": {"cell": {"a": 7.371, "b": 7.553, "c": 3.736}, "sites": [["Co", "2a", 0, 0, 0], ["Co", "4j", 0, 0.2485, 0.5], ["Rh", "2b", 0.5, 0, 0], ["Rh", "4e", 0.25, 0.25, 0], ["Rh", "4h", 0.2424, 0, 0.5]], "relaxed_in": "r²SCAN", "starting_structure": "a calculated one from the Alexandria database"}, "values": {"mean_charges_e": {"Co": 0.42, "Rh": -0.25}, "charges_of_unlike_sites_e": {"Co1": 0.36, "Co2": 0.44, "Rh1": -0.16, "Rh2": -0.27, "Rh3": -0.27}, "mean_basin_volumes_Å3": {"Co": 10.4, "Rh": 14.6}}, "ground_state": {"method": "r²SCAN", "program": "our DFT code", "energy_above_hull_meV_per_atom": 57, "magnetic_order": "ferromagnetic"}, "notes_on_the_results": {"notes": ["The remaining notes are on the crystal's structure and ground state.", "The ground state leaves out spin–orbit coupling, which is strong on Rh, and can change or remove the moments, and with them the order and any gap."]}, "run_times": {"this_property": ["Our DFT code, r²SCAN single point with Bader charges (8 atoms, 900 k-points, spin-polarised): 42 s on 16 vCPUs (Intel Xeon)."]}}